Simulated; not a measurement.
{"defect": "interstitial H", "place": "4.7 Å into the amorphous Al₂O₃ from interface 1, β-Ga₂O₃(-201) under amorphous Al₂O₃", "stack": "amorphous Al₂O₃ on β-Ga₂O₃(-201)", "series": ["interstitial H in a stack of amorphous Al₂O₃ on β-Ga₂O₃(-201), by its depth at interface 1, β-Ga₂O₃(-201) under amorphous Al₂O₃"], "model": "The clean cell has 270 atoms and is 10.6 × 10.6 Å in the plane. It repeats 14 Å of β-Ga₂O₃ and 11 Å of amorphous Al₂O₃, with no vacuum. The periodic stack has 14 Å of β-Ga₂O₃(-201), at its own lattice, and 11 Å of amorphous Al₂O₃, with two abrupt interfaces and no hydrogen. The glass was melted and quenched between the crystal's faces, with springs to keep the crystal whole, on the learned potential NEP89, and then annealed on the learned potential PET-MAD, while a restraint kept the layers from polarising along the normal. This one was chosen from 8 that r²SCAN relaxed, by their energies, gaps, built-in fields and odd coordinations. r²SCAN aged it by keeping whichever of 350 local disturbances lowered it, and relaxed its atoms and its period. It keeps a mean in-plane tension of 4 GPa, the interfaces' own included. It is one model of many possible local structures. The Al₂O₃ has partly ordered, following the crystal, with its O in five planes, so it is no true glass, though its band edges are taken as the glass's.", "method": "Plane-wave PAW DFT in our DFT code, with waves that fade out about a cutoff of 510 eV and end at 561, the one k-point (¼, ¼, ¼) and 0.01 eV of Gaussian smearing. The meta-GGA r²SCAN and the screened hybrid HSE06 each relaxed all the atoms, at a fixed lattice. The learned potential PET-MAD, which knows no charge, relaxed 70 starts near this site and proposed 27 forms. Rough neutral single points, and then the relaxed states' orbitals, suggested which charges could be stable with the Fermi level between about 0.4 and 5.8 eV on HSE06's scale below. No charge past ±4 was tried, nor past ±2 in a cell that differs from the clean one only by an O atom or an added H. r²SCAN relaxed the likeliest forms, and some that were built by rule, with the charge +2, +1, 0 or −1. In each charge that it held, it also relaxed any new form among the lowest two that another learned potential found from those forms and 32 or more distortions. That search had two rounds, whose starts and forms are counted together, repeats included. The second had more and other distortions, and handed up to twice as many forms to r²SCAN. HSE06 relaxed the lowest of them and further starts, with the charge +1, 0 or −1. Each charge's lowest state was then solved again, in every functional, with a free spin and a search for lower electronic states. A charge counts only if it stays at the defect. Its periodic images are removed by this study's own solution of Komsa and Pasquarello's model, with a Gaussian charge and a fitted dipole between layers of calculated permittivity, lined up at the far atoms. As a check, HSE06 relaxed each state again in a cell of twice the area, without that search. A layer's band edges are calculated apart, in the same functional on a k-mesh, and lined up by the potential at its inner atoms. They are the bulk material's, and lack a thin layer's confinement, though a monolayer's are those of the lone sheet. A crystal's have r²SCAN's shift from spin–orbit coupling, which nothing else has, and a glass's lie in the tails of its bands. No energy has vibrations or temperature.", "known_errors": "Against 10 measured levels of dangling bonds at Si and SiC under SiO₂, HSE06 was 0.58 eV off on average (28% of the gap). That failed our check, as it did no better between like cases than predicting no change. On Si its +1/0 levels were on average 0.31 eV too low (28%), and its 0/−1 levels 0.13 eV too high (12%). On SiC those of a C adatom over a second-layer C, which may not be the measured centre, were 2.01 eV too high (62%). Against 46 measured levels of main-group defects in bulk crystals, placed in the middle of such stacks' channels, HSE06 gave a value for 43, and was 0.13 eV off on average (7% of the gap). That missed our marks, but beat predicting no change between like cases. Against 24 measured levels of transition metals placed likewise, HSE06 was 0.18 eV off on average (13% of the gap). That passed our check. Against 9 measured levels in insulators, which are less surely assigned, HSE06 gave a value for 7, and was 0.54 eV off on average (8% of the insulator's calculated gap), mostly too low. That missed our marks, but beat predicting no change between like cases. Against 36 measured valence offsets at insulators, HSE06 was 0.73 eV off on average (36% of their size), mostly too low. That missed our marks, but beat predicting no change between like cases. HSE06's isotropic hyperfine couplings were a median of 22% from 9 measured ones. That missed our marks, but beat predicting no change between like cases. This stack's HSE06 barrier for holes from β-Ga₂O₃ into amorphous Al₂O₃, as a mean over its interfaces, is 0.77 eV (14% of the latter layer's calculated gap) under the median of 3 laboratories' measurements, which span 0.8 eV. A 4×4 k-mesh moved r²SCAN's formation energies of seven defects by up to 0.03 eV (about 1%) in a stack on Si that is 12 Å wide, and a Si vacancy's by 0.18 eV (about 5%) in one of 11 Å. The search for forms had one round unless the method says two, and it can miss a lower one, above all in a glass. After one round, a harder search put some charge over 0.1 eV lower in r²SCAN in 18 of 70 random defects, by 0.55 eV on average (19% of those formation energies) and up to 1.3. After two, a third round did so in 8 of 50 others, by 0.47 eV on average (23% of those formation energies) and up to 1.0. A state with fewer than two unpaired electrons had our DFT code's light search for lower electronic states, and its standard one lowered none of 180 such states. In 139 defects, VASP's r²SCAN levels on the same structures differed by 0.02 eV on average (0.8% of the first layer's HSE06 gap).", "notes": ["The defect may have further levels in its own layer's wider gap, since a charge whose orbital lies in the bands of β-Ga₂O₃ can't be kept on it here.", "A level within about 1 eV of an edge of amorphous Al₂O₃ may be that of a carrier which the glass traps by itself, beside the defect.", "In charge +1 it lies 5.0 Å into the amorphous Al₂O₃ from interface 2, β-Ga₂O₃(-201) over amorphous Al₂O₃.", "In HSE06 the valence band of amorphous Al₂O₃ reaches into the gap of β-Ga₂O₃, to 0.68 eV, so a level or a Fermi level under that lies in that band.", "At a level outside the gap of β-Ga₂O₃, one of the two charges would in time give its carrier to those bands. It stays at the defect here, since this thin cell's gap is wider or its own atoms hold it."], "conventions": "Edges, levels and orbitals count from each functional's own valence edge of β-Ga₂O₃, where that layer comes nearest to the defect. A formation energy has the Fermi level there, and exchanges atoms with H₂ molecules. Atoms keep their numbers in the clean stack. The near atoms' places count from the defect's centre, with z across the layers. Each is at its periodic image nearest that, so a bond may cross the cell's edge. An IAO charge is an atom's charge in our DFT code's intrinsic atomic orbitals. A distortion includes any shift of whole layers against each other, which so small a cell can exaggerate.", "band_edges_eV": {"HSE06": {"β-Ga₂O₃": {"valence": 0.0, "conduction": 4.19}, "amorphous Al₂O₃": {"valence": 0.68, "conduction": 6.12}}, "HISS": {"β-Ga₂O₃": {"valence": 0.0, "conduction": 5.35}, "amorphous Al₂O₃": {"valence": 0.73, "conduction": 7.24}}, "TASK": {"β-Ga₂O₃": {"valence": 0.0, "conduction": 4.22}, "amorphous Al₂O₃": {"valence": 0.72, "conduction": 6.83}}, "r²SCAN": {"β-Ga₂O₃": {"valence": 0.0, "conduction": 3.02}, "amorphous Al₂O₃": {"valence": 0.66, "conduction": 5.03}}, "G₀W₀ from HSE06, in the bulk crystal, on HSE06's scale, with no like correction to the defect's levels": {"known_error": "G₀W₀'s edges aren't shown to be better than the hybrids'. It has no vertex terms or vibrations, its gap of Si is 1.41 eV, or 26% over the 1.12 measured at room temperature, and a start from r²SCAN made seven crystals' gaps 6 to 15% narrower.", "β-Ga₂O₃": {"valence": -1.09, "conduction": 4.38}}}, "lowest held charges as the Fermi level rises through the gap of β-Ga₂O₃": {"HSE06": ["+1"], "HISS": ["+1"], "TASK": ["+1"], "r²SCAN": ["+1"]}, "charge_transition_levels": [{"charges": "+1/0", "eV": {"HSE06": 6.78, "HISS": 7.52, "TASK": 6.43, "r²SCAN": 5.73}, "against β-Ga₂O₃": {"over the conduction edge": ["HSE06", "HISS", "TASK", "r²SCAN"]}, "in_HSE06": {"both_charges_can_be_the_lowest": false, "mass_weighted_distortion_angstrom_root_u": 4.0, "note": "The two charges differ in their bonds, so the distortion and any relaxation energy include that rebonding, which may have a barrier.", "from the edges of β-Ga₂O₃, eV": {"over_valence": 6.78, "under_conduction": -2.58}, "from the edges of amorphous Al₂O₃, eV": {"over_valence": 6.1, "under_conduction": -0.66}, "at the fixed atoms of charge 0": {"vertical_level_eV": 0.83, "relaxation_energy_eV": 5.94}, "eV in a cell of twice the area": 6.75}}, {"charges": "+1/−1", "eV": {"HSE06": 5.09, "HISS": 5.8, "TASK": 4.7, "r²SCAN": 4.2}, "against β-Ga₂O₃": {"over the conduction edge": ["HSE06", "HISS", "TASK", "r²SCAN"]}, "in_HSE06": {"both_charges_can_be_the_lowest": true, "mass_weighted_distortion_angstrom_root_u": 7.3, "note": "The two charges differ in their bonds, so the distortion and any relaxation energy include that rebonding, which may have a barrier.", "from the edges of β-Ga₂O₃, eV": {"over_valence": 5.09, "under_conduction": -0.9}, "from the edges of amorphous Al₂O₃, eV": {"over_valence": 4.41, "under_conduction": 1.03}, "eV in a cell of twice the area": 5.08}}, {"charges": "0/−1", "eV": {"HSE06": 3.4, "HISS": 4.07, "TASK": 2.96, "r²SCAN": 2.66}, "against β-Ga₂O₃": {"in the gap": ["HSE06", "HISS", "TASK", "r²SCAN"]}, "in_HSE06": {"both_charges_can_be_the_lowest": false, "mass_weighted_distortion_angstrom_root_u": 5.3, "note": "The two charges differ in their bonds, so the distortion and any relaxation energy include that rebonding, which may have a barrier.", "from the edges of β-Ga₂O₃, eV": {"over_valence": 3.4, "under_conduction": 0.79}, "from the edges of amorphous Al₂O₃, eV": {"over_valence": 2.72, "under_conduction": 2.71}, "at the fixed atoms of charge −1": {"vertical_level_eV": 1.06, "relaxation_energy_eV": 2.34}, "eV in a cell of twice the area": 3.41}}], "U = E(q+1) + E(q−1) − 2E(q), in eV, by q": {"0": {"HSE06": -3.38, "HISS": -3.46, "TASK": -3.47, "r²SCAN": -3.06}}, "charge_states": [{"charge": "+1", "formation_energy_eV": {"HSE06": -3.99, "HISS": -4.71, "r²SCAN": -3.05}, "in_HSE06": {"net_spin_moment_mu_B": 0, "atoms": [{"atom": "H271", "bonds_angstrom": {"O248": 0.972}, "iao_charge": 0.41}, {"atom": "Al173", "bonds_angstrom": {"O228": 1.852, "O234": 1.854, "O212": 1.889, "O207": 1.925, "O237": 1.95}, "iao_charge": 1.31, "iao_charge_in_the_clean_stack": 1.3}, {"atom": "O248", "bonds_angstrom": {"H271": 0.972, "Al175": 1.863, "Al174": 1.961}, "bond_angles_degrees": [94.3, 96.2, 169.4], "iao_charge": -0.75, "iao_charge_in_the_clean_stack": -0.91}], "new_bonds_angstrom": {"O248–H271": 0.97}, "broken_bonds_angstrom": {"Al173–O248": 2.35}, "largest_move_of_a_host_atom_angstrom": {"within 5 Å": 0.35, "beyond": 0.08}, "included_correction_for_periodic_images_eV": 0.09, "near_atoms_angstrom": {"O248": [-0.33, -1.22, 1.24], "O211": [-1.34, -0.02, -1.54], "H271": [-0.88, -0.61, 1.76], "Al166": [0.92, 1.91, 0.28], "O270": [-0.84, 2.04, 0.34], "O210": [1.4, -0.85, -1.52], "O205": [1.74, 0.7, 1.25], "Al175": [-1.65, -1.69, 0.02], "Al181": [0.36, 0.51, -2.42], "Al162": [-2.34, 1.19, -0.56], "O250": [1.19, 1.95, -1.45], "O230": [-2.71, -0.28, 0.55], "Al174": [1.29, -0.9, 2.3], "Al186": [2.41, -1.79, -0.39], "O261": [-0.87, -2.61, -1.42], "O220": [2.34, -2.01, 1.28], "Al152": [-1.94, -1.56, -2.6], "O212": [-2.05, -3.15, 1.04], "Al173": [-0.64, -3.29, 2.3], "O237": [0.89, -2.52, 3.21], "O234": [0.63, -4.17, 1.27], "O207": [-1.53, -2.22, 3.63], "O228": [-1.03, -4.79, 3.32]}}, "change of HSE06's formation energy in a cell of twice the area, eV": 0.03, "higher_forms_without_the_electronic_search": {"r²SCAN": [{"eV_higher": 0.28, "net_spin_moment_mu_B": 0, "new_bonds_angstrom": {"Al175–O217": 2.29, "O248–H271": 0.97}}, {"eV_higher": 0.32, "net_spin_moment_mu_B": 0, "new_bonds_angstrom": {"O248–H271": 0.98}, "broken_bonds_angstrom": {"Al173–O248": 2.68}}, {"eV_higher": 0.94, "net_spin_moment_mu_B": 0, "new_bonds_angstrom": {"Al175–O234": 1.84, "O248–H271": 1.03}, "broken_bonds_angstrom": {"Al173–O248": 2.59, "Al175–O230": 3.48}}, {"eV_higher": 1.14, "net_spin_moment_mu_B": 0, "new_bonds_angstrom": {"O211–H271": 0.97}, "broken_bonds_angstrom": {"Al152–O211": 2.39}}]}}, {"charge": "0", "formation_energy_eV": {"HSE06": 2.79, "HISS": 2.82, "r²SCAN": 2.68}, "in_HSE06": {"net_spin_moment_mu_B": 1, "atoms": [{"atom": "H271", "bonds_angstrom": {}, "iao_charge": 0.06}], "largest_move_of_a_host_atom_angstrom": {"within 5 Å": 0.13, "beyond": 0.02}, "hirshfeld_spins": {"H271": 0.47, "O248": 0.09, "Al166": 0.09, "O211": 0.07}, "hyperfine_couplings_MHz": [{"atom": "H271", "isotope": "H-1", "isotropic": 1305.4, "principal_values": [1296.6, 1302.1, 1317.7]}, {"atom": "O248", "isotope": "O-17", "isotropic": -55.3, "principal_values": [-84.0, -41.1, -41.0]}, {"atom": "O211", "isotope": "O-17", "isotropic": -35.9, "principal_values": [-59.7, -24.0, -23.9]}, {"atom": "O205", "isotope": "O-17", "isotropic": -37.4, "principal_values": [-49.9, -31.2, -31.1]}], "localised_orbitals": [{"eV": 1.58, "spin": "up", "filling": 1.0, "share_on_the_near_atoms": 0.88, "largest_shares": {"H271": 0.43, "O248": 0.16, "O211": 0.11}}, {"eV": 5.4, "spin": "down", "filling": 0.0, "share_on_the_near_atoms": 0.8, "largest_shares": {"H271": 0.48}}], "included_correction_for_periodic_images_eV": 0.0, "near_atoms_angstrom": {"H271": [0.0, 0.0, 0.0], "O248": [-0.19, -1.55, 1.3], "Al166": [0.86, 1.86, 0.28], "O211": [-1.4, 0.12, -1.67], "O210": [1.4, -0.83, -1.54], "O205": [1.74, 0.68, 1.26], "O270": [-0.89, 2.09, 0.35], "Al175": [-1.54, -1.71, 0.21], "Al181": [0.32, 0.55, -2.44], "Al162": [-2.36, 1.22, -0.57], "O250": [1.16, 1.97, -1.46], "O230": [-2.68, -0.3, 0.51], "Al174": [1.22, -0.95, 2.29], "Al186": [2.36, -1.78, -0.36], "O261": [-0.94, -2.54, -1.38], "O220": [2.42, -2.04, 1.31], "Al152": [-2.02, -1.52, -2.52]}}, "change of HSE06's formation energy in a cell of twice the area, eV": 0.0}, {"charge": "−1", "formation_energy_eV": {"HSE06": 6.19, "HISS": 6.89, "r²SCAN": 5.34}, "in_HSE06": {"net_spin_moment_mu_B": 0, "atoms": [{"atom": "H271", "bonds_angstrom": {"Al181": 1.749, "Al166": 1.759}, "bond_angles_degrees": [102.3], "iao_charge": -0.28}, {"atom": "Al181", "bonds_angstrom": {"H271": 1.749, "O250": 1.883, "O253": 1.928, "O240": 1.93, "O210": 1.967, "O233": 2.241}, "iao_charge": 1.23, "iao_charge_in_the_clean_stack": 1.28}, {"atom": "O211", "bonds_angstrom": {"Al162": 1.778, "Al152": 1.878, "Al153": 1.912}, "bond_angles_degrees": [95.0, 119.1, 134.3], "iao_charge": -0.9, "iao_charge_in_the_clean_stack": -0.87}, {"atom": "Al193", "bonds_angstrom": {"O246": 1.869, "O264": 1.887, "O221": 1.912, "O232": 1.937, "O266": 1.982}, "iao_charge": 1.3, "iao_charge_in_the_clean_stack": 1.28}, {"atom": "O261", "bonds_angstrom": {"Al175": 1.824, "Al152": 1.851, "Al179": 2.041}, "bond_angles_degrees": [101.4, 103.3, 138.0], "iao_charge": -0.87, "iao_charge_in_the_clean_stack": -0.85}], "new_bonds_angstrom": {"Al153–O211": 1.91, "Al166–H271": 1.76, "Al181–H271": 1.75}, "broken_bonds_angstrom": {"Al181–O211": 2.49, "Al193–O261": 2.51}, "largest_move_of_a_host_atom_angstrom": {"within 5 Å": 0.81, "beyond": 0.16}, "localised_orbitals": [{"eV": 1.87, "spin": "both", "filling": 1.0, "share_on_the_near_atoms": 0.9, "largest_shares": {"H271": 0.41, "O211": 0.15, "O210": 0.08, "O270": 0.08}}], "included_correction_for_periodic_images_eV": 0.06, "near_atoms_angstrom": {"H271": [-0.04, 0.39, -0.7], "Al166": [0.72, 1.72, 0.16], "O248": [-0.2, -1.55, 1.36], "O205": [1.68, 0.65, 1.24], "Al175": [-1.52, -1.66, 0.27], "O210": [1.54, -0.84, -1.59], "O270": [-1.0, 2.14, 0.36], "Al181": [0.49, 0.65, -2.34], "O230": [-2.66, -0.27, 0.49], "Al174": [1.21, -0.94, 2.28], "Al162": [-2.43, 1.27, -0.62], "O261": [-0.95, -2.31, -1.34], "O211": [-1.95, 0.3, -2.03], "O250": [1.26, 2.13, -1.48], "Al186": [2.4, -1.78, -0.37], "O220": [2.42, -2.04, 1.31], "Al179": [0.79, -2.38, -2.41], "Al152": [-2.14, -1.51, -2.5], "O233": [-0.22, -1.18, -3.43], "O253": [-0.61, 1.67, -3.55], "O240": [2.1, 0.74, -3.41], "Al153": [-2.31, 0.97, -3.78], "O246": [-0.04, 5.0, -0.96], "O264": [0.31, -4.0, -3.21], "Al193": [-1.23, -4.61, -2.3], "O266": [-2.35, -3.36, -3.36], "O232": [-2.88, -4.66, -1.29], "O221": [-1.3, 4.43, -3.36]}}, "change of HSE06's formation energy in a cell of twice the area, eV": 0.01, "higher_forms_without_the_electronic_search": {"HSE06": [{"eV_higher": 0.18, "net_spin_moment_mu_B": 0, "new_bonds_angstrom": {"Al153–H271": 1.66, "Al162–H271": 1.59, "Al175–O211": 1.94}}], "r²SCAN": [{"eV_higher": 0.15, "net_spin_moment_mu_B": 0, "new_bonds_angstrom": {"Al153–H271": 1.65, "Al162–H271": 1.59, "Al175–O211": 1.94}}, {"eV_higher": 0.2, "net_spin_moment_mu_B": 0, "new_bonds_angstrom": {"Al152–H271": 1.65, "Al171–O217": 1.89, "Al175–H271": 1.58}, "broken_bonds_angstrom": {"Al152–O217": 2.57, "Al175–O261": 2.41}}, {"eV_higher": 0.52, "net_spin_moment_mu_B": 0, "new_bonds_angstrom": {"Al166–H271": 1.74, "Al181–H271": 1.65}, "broken_bonds_angstrom": {"Al181–O250": 3.28, "Al191–O256": 2.53}}, {"eV_higher": 1.14, "net_spin_moment_mu_B": 0, "new_bonds_angstrom": {"Al179–H271": 1.6, "Al183–O269": 1.92, "Al186–H271": 1.67, "Al191–O240": 2.2}, "broken_bonds_angstrom": {"Al179–O261": 2.64, "Al179–O269": 2.81}}]}}], "charges_tried_and_not_held": {"r²SCAN": {"+2": "a hole lay in the stack's own filled states, wholly or in part"}}, "agreement_of_the_functionals": {"formation_energies_of_one_sign": "3 of 3"}, "run_times": ["r²SCAN relaxation in our DFT code (270 atoms): 60 s on 16 vCPUs (AMD EPYC).", "search of the defect's forms with the learned potential PET-MAD, 2 runs (271 atoms): 308 to 421 s each on 16 vCPUs (AMD EPYC).", "r²SCAN single point with a search for lower states in our DFT code (270 atoms): 108 s on 16 vCPUs (AMD EPYC).", "r²SCAN rough single points on the proposed forms in our DFT code, 7 runs (271 atoms): 31 to 169 s each on 16 vCPUs (AMD EPYC, AMD EPYC 9755, Intel Xeon 6975P-C).", "r²SCAN relaxation in our DFT code, 33 runs (270 to 271 atoms): 11 to 27 s each on one H100.", "relaxations with a learned potential, and not DFT, 6 runs (271 atoms): 11 to 21 s each on one shared H100.", "r²SCAN single point with a search for lower states in our DFT code, 3 runs (271 atoms): 12 to 17 s each on one H100.", "HSE06 relaxation in our DFT code (270 atoms): 278 s on 16 vCPUs (AMD EPYC).", "HSE06 single point with a search for lower states in our DFT code (270 atoms): 558 s on 32 vCPUs (AMD EPYC).", "HSE06 relaxation in our DFT code, 8 runs (271 to 541 atoms): 20 to 63 s each on one H100.", "HSE06 single point with a search for lower states in our DFT code, 5 runs (271 atoms): 37 to 47 s each on one H100.", "HISS single point with a search for lower states in our DFT code, 3 runs (271 atoms): 50 to 66 s each on one H100.", "HISS single point with a search for lower states in our DFT code (270 atoms): 734 s on 32 vCPUs (AMD EPYC).", "TASK single point with a search for lower states in our DFT code, 3 runs (271 atoms): 12 to 24 s each on one H100.", "TASK single point with a search for lower states in our DFT code (270 atoms): 107 s on 16 vCPUs (AMD EPYC)."]}